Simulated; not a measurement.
{"formula": "ZnCr2TiO6", "space_group": "R3", "property": "refractive index and optical absorption", "method": {"name": "r²SCAN+U by independent particles, moved to HSE06's gap, without excitons, local fields, phonons or spin–orbit coupling", "program": "dft", "known_error": "We have no test on magnets, and in our tests on 54 other crystals with direct gaps over 1.2 eV, it missed the refractive index measured below the gap by 3% on average."}, "notes": ["In a magnet one shift for all transitions is crude, and those within an ion's own shell, which colour many such crystals, are missing.", "The onsets share the error of HSE06's gap. In our tests on 44 magnetic insulators of 3d metals, HSE06 missed the measured gap, mostly an edge of absorption, by 0.7 eV on average, and was usually too wide.", "Coordinates of k are in the reciprocal axes of the conventional cell.", "The remaining notes are on the crystal's structure and ground state.", "In our tests on oxides, the gap in r²SCAN with a U missed measured ones by 0.5 eV on average, and was about as often too wide as too narrow.", "r²SCAN+U can choose the wrong magnetic order, or give one to a crystal that really has none."], "values": {"refractive_index_at_long_wavelengths": 2.22, "electronic_permittivity": 4.91, "refractive_index_at_589_nm": 2.29, "refractive_index_at_589_nm_by_polarisation": {"across c": 2.31, "along c": 2.25}, "birefringence_at_long_wavelengths": 0.057, "birefringence_at_589_nm": 0.061, "abbe_number": 24, "onset_of_direct_absorption_at_1_per_μm_eV": 4.0, "onset_above_band_gap_eV": 0.19, "onset_of_direct_absorption_at_10_per_μm_eV": 4.28, "direct_absorption_at_589_nm_per_μm": 0, "efficiency_of_an_ideal_solar_cell_0.5_μm_thick_by_direct_absorption_percent": 0.0}, "structure": {"cell": {"a": 5.045, "c": 13.645}, "sites": [["Zn", "3a", 0, 0, 0], ["Cr", "3a", 0, 0, 0.2161], ["Cr", "3a", 0, 0, 0.7173], ["Ti", "3a", 0, 0, 0.5135], ["O", "9b", -0.0013, 0.3151, 0.1249], ["O", "9b", 0.0484, 0.6854, 0.2863]], "relaxed_in": "r²SCAN+U (U = 1 eV on Cr and 1.4 eV on Ti)", "starting_structure": "a calculated one from the Alexandria database"}, "ground_state": {"method": "r²SCAN+U", "program": "dft", "energy_above_hull_meV_per_atom": 70, "magnetic_order": "ferromagnetic"}, "notes_on_the_results": {"notes": ["Every transition is moved up by 1.38 eV, which makes the least direct gap 3.94 eV, as in HSE06. The band gap in HSE06 is 3.81 eV, and without a phonon or the flip of a spin nothing is absorbed between the two.", "The transition across r²SCAN+U's least direct gap, at a point near k = (0, 0, 1.15), is forbidden or nearly so: its Kane energy 2|p|²/m is under 0.01 eV. The first transition at that point whose mean Kane energy is 1 eV or more lies 2.64 eV higher.", "The polarisations' onsets lie close together: their spread, from where one reaches 1 per μm to where all do, is 0.03 eV.", "Up to 11 eV, the mean ε₂, smoothed by 0.1 eV, has peaks of 6.8 at 7.6 eV and 7.0 at 8.7 eV."]}, "run_times": {"this_property": ["HSE06 single point with band energies (10 atoms, 4×4×4 k-mesh, bands at 6 k-points, spin-polarised): 32 s on 16 vCPUs (AMD EPYC).", "r²SCAN+U single point with independent-particle optics (10 atoms, 8×8×8 k-mesh, 88 bands, k·p interpolation between the k-points, spin-polarised): 36 s on 16 vCPUs (AMD EPYC).", "r²SCAN+U single point with independent-particle optics (10 atoms, 8×8×8 k-mesh, 1 k-point for the optics, 30 empty bands, spin-polarised): 35 s on 16 vCPUs (AMD EPYC).", "Together these used 27 vCPU-minutes."]}}